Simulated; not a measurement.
{"formula": "La2RhRuO8", "space_group": "P-1", "property": "refractive index and optical absorption", "method": {"name": "r²SCAN by independent particles, moved to HSE06's gap, without excitons, local fields, phonons or spin–orbit coupling", "program": "dft", "known_error": "We have no test on magnets, and in our tests on 54 other crystals with direct gaps over 1.2 eV, it missed the refractive index measured below the gap by 3% on average."}, "notes": ["The onsets share the error of HSE06's gap. In our one test on a magnet of a 4d or 5d metal HSE06's gap was about 2 eV wider than the measured one, and in 44 magnetic insulators of 3d metals it missed by 0.7 eV on average.", "The remaining notes are on the crystal's structure and ground state.", "The ground state leaves out spin–orbit coupling, which is strong on Rh and Ru, and can change or remove the moments, and with them the order and any gap.", "r²SCAN can choose the wrong magnetic order, or give one to a crystal that really has none."], "caution": "Some of these results are doubtful; see the notes after them.", "values": {"refractive_index_at_long_wavelengths": 2.7, "electronic_permittivity": 7.27, "refractive_index_at_589_nm": 3.02, "refractive_index_at_589_nm_by_polarisation": {"at 14° from a": 2.39, "at 27° from b": 3.01, "at 8° from c": 3.59}, "birefringence_at_long_wavelengths": 0.597, "birefringence_at_589_nm": 1.198, "abbe_number": null, "onset_of_direct_absorption_at_1_per_μm_eV": 1.3, "onset_above_band_gap_eV": 0.02, "onset_of_direct_absorption_at_10_per_μm_eV": 1.68, "direct_absorption_at_589_nm_per_μm": 11, "efficiency_of_an_ideal_solar_cell_0.5_μm_thick_by_direct_absorption_percent": 29.9}, "structure": {"cell": {"a": 5.176, "b": 6.057, "c": 6.039, "alpha": 76.41, "beta": 75.07, "gamma": 69.93}, "sites": [["La", "2i", 0.3846, 0.3479, 0.8037], ["Rh", "1a", 0, 0, 0], ["Ru", "1b", 0, 0, 0.5], ["O", "2i", 0.2081, 0.6704, 0.0316], ["O", "2i", 0.2156, 0.0689, 0.6814], ["O", "2i", 0.2401, 0.6774, 0.5225], ["O", "2i", 0.232, 0.0601, 0.1857]], "relaxed_in": "r²SCAN", "starting_structure": "a calculated one from the Alexandria database"}, "ground_state": {"method": "r²SCAN", "program": "dft", "energy_above_hull_meV_per_atom": 91, "magnetic_order": "antiferromagnetic"}, "notes_on_the_results": {"notes": ["Every transition is moved up by 1.08 eV, which makes the least direct gap 1.28 eV, as in HSE06. That is also its band gap.", "The transition across r²SCAN's least direct gap is forbidden or nearly so: its Kane energy 2|p|²/m is under 0.01 eV. No transition at that point up to 3.0 eV higher has a mean Kane energy of 1 eV.", "Some polarisation reaches 1 per μm at 1.28 eV, and at 1.64 eV all of them do, a spread of 0.35 eV. The first polarisation lies at 53° from b and the last at 19° from a, 57° apart. In between, the strongest absorption falls back to 1.2 per μm, at 1.56 eV.", "Up to 8 eV, the mean ε₂, smoothed by 0.1 eV, has 5 peaks, of which the lowest in energy and the most prominent are 6.7 at 1.7 eV, 6.3 at 2.9 eV, 4.6 at 4.0 eV and 6.7 at 7.2 eV.", "Light of 589 nm lies above the direct gap, so the index there is the real part of a complex one, which we haven't tested and which can change fast with the wavelength. The mean index rises by 0.9974 from 656 to 486 nm, for an Abbe number of 2.0, which doesn't count, since the crystal absorbs at or near those wavelengths.", "Sunlight (AM1.5G) offers 36.4 mA/cm² above the band gap of 1.28 eV, of which a film 500 nm thick on a mirror, with no reflection at its front, absorbs 33.2. With only the radiative loss of a perfect absorber with that gap, a film's efficiency would be 29.9%. That is as uncertain as the absorption near the edge.", "The shift exceeds the gap that it corrects, so the strength of the absorption near the edge is uncertain. Where that absorption is strong, the index is uncertain too, even at long wavelengths. In a magnet one shift for all transitions is crude, and those within an ion's own shell, which colour many such crystals, are missing. Its magnetic order, with its orbitals, has less symmetry than the given structure, and so adds to any difference between polarisations. Domains, or warmth, would average that part out. r²SCAN misplaces the f levels of La, so the transitions from or to them are unreliable.", "HSE06 can hold up moments and open a false gap in a compound of a 4d or 5d metal that is really a metal, as many ruthenates and molybdates are.", "The remaining notes are on the crystal's structure and ground state.", "In its magnetic order, a distortion shifts atoms by up to 0.02 Å, which is averaged out in the structure that is given.", "Without a U, the gap in r²SCAN of a compound with moments on an open d shell can be several times too narrow."]}, "run_times": {"this_property": ["HSE06 single point with band energies (48 atoms, 12 k-points, bands at 4 k-points, spin-polarised): 99 s on 32 vCPUs (AMD EPYC).", "r²SCAN single point with independent-particle optics (48 atoms, 160 k-points, 486 bands, k·p interpolation between the k-points, spin-polarised): 6.0 min on 32 vCPUs (AMD EPYC).", "r²SCAN single point with independent-particle optics (48 atoms, 160 k-points, 1 k-point for the optics, 191 empty bands, spin-polarised): 22 min on 16 vCPUs (AMD EPYC).", "Together these used 10 vCPU-hours."]}}